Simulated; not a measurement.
{"material": "amorphous SiO₂/largely crystalline HfO₂ with an oxide layer of 75% Ba and 25% Mg", "family": "dipole layers between amorphous silica and largely crystalline hafnia", "design": {"dopant": "Ba", "codopant": "Mg", "share": 25}, "added_cations_1e14_per_cm2": {"Ba": 5.44, "Mg": 1.81}, "method": "Learned potentials made this structure. NEP89 quenched the two films, and PET-MAD relaxed them, and then, with every mass set to 25 u, melted the middle of the stack at 5000 K, held it at 3200 K for 4.5 ps, cooled it to 1400 K in 9 ps and then to 100 K, and relaxed it. r²SCAN at 500 eV (PAW, Γ point, dipole correction) then relaxed it for up to 12 steps, towards 0.12 eV/Å. Atoms tagged 0 stayed where the potentials put them, and those tagged 2 moved as one body. The undoped stacks' and crystalline oxides' values were calculated beforehand in the DFT code, with the same PAW files. A threshold shift is the vacuum step of a blank, which is the same stack with a layer of HfO₂, less this stack's.", "check_against_measurements": "This method missed its check: for six elements, differences between mean shifts were 0.32 V off, where 0.25 was allowed and predicting no change gives 0.44. That supports a large change's direction, and not its size. The other quantities are unchecked. No measured shift was compared for Ba.", "limits": "There is no silicon channel, gate metal or fixed charge, and the layer was put at the interface by hand. The potentials have no explicit long-range electrostatics. PET-MAD's energies favour large dipoles more than r²SCAN's do, so it probably exaggerates differences between layers. The slab's free faces can set its gap. The melt's height is fixed by an assumed volume for each oxide, which the added thickness mostly repeats.", "note": "This is one small glass. Its step scatters from glass to glass by 0.6 to 1.2 V, depending on the layer, so only the mean of many is a prediction. A state's shares are as the DFT code divides it among the atoms, and another division would give other shares.", "zero_of_the_shifts": "The blank only adds HfO₂ to HfO₂, which should shift nothing, yet its vacuum step lies 0.26 ± 0.05 V from that of the stack with no layer, for an unknown cause. So the zero of these shifts is unsure by about that much, and those from the blank were mostly more negative than the measured ones.", "threshold_shift_of_all_cells_V": {"mean": -1.314, "standard_error": 0.082, "cells": 126, "mean_from_the_stack_with_no_layer": -1.048}, "r2SCAN": {"vacuum_step_hafnia_less_silica_eV": 1.212, "slab_gap_eV": 2.566, "highest_filled_state_shares": {"O": 0.96, "Si": 0.0, "Hf": 0.03, "Mg": 0.0, "Ba": 0.01}, "lowest_empty_state_shares": {"O": 0.67, "Si": 0.3, "Hf": 0.0, "Mg": 0.0, "Ba": 0.02}, "threshold_shift_V": -3.215, "largest_force_left_eV_per_angstrom": 0.082, "dopants": {"Ba": {"effective_coordination_number": 5.83, "oxygen_bond_angstrom": 2.686, "share_of_its_oxygens_on_Si": 0.48, "share_of_its_oxygens_on_Hf": 0.58}, "Mg": {"effective_coordination_number": 3.99, "oxygen_bond_angstrom": 1.986, "share_of_its_oxygens_on_Si": 0.75, "share_of_its_oxygens_on_Hf": 0.5}}, "Si_O_Si_bridges": 41, "oxygens_on_one_Si": 14, "O_O_bonds": 0}, "structure_from_the_learned_potentials": {"cell_angstrom": [10.5, 10.5, 30.0], "elements": "O O Si O Si Si Si O O O O Si O O O O O O O Si O Si O Si O Si Si O O Si O Si O O O O O Si O O Si O Si Si O O Si O O O O Si Si O O O Si O Si O O O O O O O O Si O Si Si O Hf O O Hf O Hf O O Hf O Hf O O O O O Hf Hf O O Hf O O O O Hf O O Hf O O O O O O O Hf Hf O O O O Hf O Hf O Hf Hf O O Hf Hf Hf O O Hf O O Hf O Hf O O O O Hf O Hf O O O O Mg Ba Mg O O O Ba O Ba Ba O Ba O O Ba O", "tags": "0111000110110110100101010110110110111100010001011111101100011000100111012211111112222121122112112121121111221221212222211222112122222111221121211111111111111111", "positions_angstrom": [[1.367, 3.552, 9.332], [0.949, 5.63, 11.116], [7.637, 5.531, 10.789], [4.98, 2.821, 10.944], [2.68, 0.043, 7.537], [1.785, 3.06, 7.836], [7.221, 2.867, 6.221], [4.898, 0.645, 12.331], [9.218, 10.077, 11.175], [1.906, 1.447, 7.769], [6.897, 9.209, 11.928], [3.764, 8.072, 12.541], [5.672, 4.278, 8.924], [0.474, 0.313, 14.437], [5.245, 7.493, 12.794], [3.459, 10.0, 8.883], [1.841, 3.389, 11.985], [0.466, 3.497, 6.911], [2.461, 7.602, 8.863], [2.118, 3.231, 13.66], [6.526, 1.433, 5.82], [9.755, 7.997, 17.604], [8.234, 2.994, 7.573], [7.622, 10.099, 10.842], [9.153, 5.465, 6.843], [6.858, 7.76, 12.686], [8.057, 3.441, 13.06], [6.089, 9.77, 7.054], [9.183, 2.159, 13.036], [5.866, 1.767, 11.814], [8.081, 5.749, 9.161], [0.287, 9.534, 11.208], [2.666, 4.609, 14.36], [5.876, 3.805, 6.434], [0.694, 2.931, 14.388], [0.452, 8.131, 12.032], [8.329, 4.172, 11.478], [1.946, 4.395, 10.713], [10.291, 7.312, 8.156], [7.688, 7.738, 7.631], [4.943, 3.433, 7.744], [9.203, 1.865, 15.704], [8.811, 6.591, 7.964], [9.366, 3.856, 6.691], [3.839, 0.305, 6.389], [3.746, 8.639, 11.001], [5.399, 0.698, 6.786], [3.461, 4.848, 10.384], [1.162, 5.136, 16.445], [7.451, 7.702, 14.144], [3.026, 9.208, 13.466], [1.157, 6.7, 12.383], [1.754, 5.802, 15.124], [5.242, 8.067, 8.844], [6.038, 5.32, 11.088], [3.054, 1.968, 13.836], [3.756, 8.474, 9.415], [8.5, 3.417, 5.301], [6.584, 8.789, 8.221], [7.16, 1.163, 10.955], [2.766, 6.797, 12.481], [1.533, 9.385, 7.24], [3.312, 3.668, 7.534], [7.314, 9.8, 9.27], [6.608, 2.646, 12.974], [0.505, 9.265, 9.633], [5.182, 1.82, 7.976], [10.09, 1.694, 14.394], [2.498, 7.229, 15.547], [5.0, 4.325, 10.4], [1.046, 8.33, 8.419], [1.186, 0.284, 11.605], [8.474, 9.63, 23.164], [4.976, 0.566, 24.692], [5.504, 7.113, 20.393], [6.842, 8.05, 16.036], [1.466, 6.765, 20.824], [6.872, 5.492, 20.44], [0.771, 9.457, 20.669], [9.267, 8.986, 18.825], [9.757, 0.276, 19.964], [10.221, 5.498, 22.883], [1.469, 4.379, 23.168], [3.224, 0.242, 22.88], [3.222, 5.489, 22.874], [0.117, 8.681, 16.422], [10.224, 0.247, 22.872], [8.166, 4.441, 14.226], [10.179, 3.266, 20.512], [6.724, 6.965, 24.265], [1.472, 0.564, 24.693], [9.659, 1.038, 18.144], [4.111, 7.959, 16.997], [1.469, 3.006, 24.643], [3.188, 2.479, 18.674], [8.609, 1.834, 20.688], [4.969, 3.008, 24.646], [7.895, 0.922, 17.203], [3.221, 2.964, 22.686], [5.052, 8.914, 15.546], [6.635, 1.137, 20.857], [8.471, 5.818, 24.699], [1.52, 4.037, 21.099], [0.786, 1.583, 20.169], [4.857, 4.692, 21.046], [8.323, 9.698, 21.097], [10.222, 8.221, 22.686], [6.723, 8.219, 22.682], [6.789, 8.658, 19.875], [10.223, 6.968, 24.271], [4.973, 5.816, 24.688], [10.431, 4.006, 18.71], [10.224, 2.971, 22.685], [7.5, 9.94, 16.037], [3.224, 6.963, 24.261], [3.223, 8.215, 22.678], [10.224, 1.714, 24.266], [6.725, 0.246, 22.875], [6.724, 1.712, 24.27], [3.363, 3.372, 20.409], [3.295, 7.893, 18.901], [8.474, 0.564, 24.692], [1.473, 9.629, 23.164], [3.223, 1.712, 24.271], [10.278, 7.713, 20.519], [5.933, 8.533, 18.039], [8.472, 8.26, 24.638], [3.456, 6.644, 20.434], [4.972, 8.257, 24.636], [8.475, 3.006, 24.64], [4.972, 4.375, 23.168], [6.724, 5.494, 22.876], [8.473, 4.381, 23.17], [4.913, 1.992, 20.636], [2.748, 9.873, 16.58], [8.52, 4.46, 21.106], [1.475, 8.258, 24.637], [4.974, 9.629, 23.164], [5.438, 9.828, 20.966], [1.578, 9.224, 15.235], [1.475, 5.817, 24.694], [6.842, 4.763, 18.701], [6.718, 2.967, 22.689], [8.166, 7.097, 20.333], [1.242, 5.431, 18.437], [5.168, 0.78, 15.034], [2.935, 0.493, 12.497], [0.701, 6.239, 13.875], [7.836, 6.875, 11.659], [0.14, 7.001, 18.543], [9.844, 2.105, 10.496], [5.345, 6.515, 16.481], [1.157, 2.194, 17.215], [8.634, 4.568, 16.729], [8.486, 7.227, 16.968], [4.914, 4.118, 17.278], [6.588, 2.273, 16.724], [3.104, 5.137, 19.176], [3.157, 10.466, 19.699], [7.049, 0.335, 19.053]]}, "structure_after_r2SCAN": {"cell_angstrom": [10.5, 10.5, 30.0], "elements": "O O Si O Si Si Si O O O O Si O O O O O O O Si O Si O Si O Si Si O O Si O Si O O O O O Si O O Si O Si Si O O Si O O O O Si Si O O O Si O Si O O O O O O O O Si O Si Si O Hf O O Hf O Hf O O Hf O Hf O O O O O Hf Hf O O Hf O O O O Hf O O Hf O O O O O O O Hf Hf O O O O Hf O Hf O Hf Hf O O Hf Hf Hf O O Hf O O Hf O Hf O O O O Hf O Hf O O O O Mg Ba Mg O O O Ba O Ba Ba O Ba O O Ba O", "tags": "0111000110110110100101010110110110111100010001011111101100011000100111012211111112222121122112112121121111221221212222211222112122222111221121211111111111111111", "positions_angstrom": [[1.367, 3.552, 9.332], [0.939, 5.7, 11.034], [7.604, 5.571, 10.771], [4.937, 2.875, 10.934], [2.68, 0.043, 7.537], [1.785, 3.06, 7.836], [7.221, 2.867, 6.221], [4.877, 0.684, 12.28], [9.202, 10.139, 11.137], [1.906, 1.447, 7.769], [6.866, 9.278, 11.916], [3.764, 8.122, 12.52], [5.672, 4.278, 8.924], [0.498, 0.426, 14.304], [5.239, 7.522, 12.758], [3.459, 10.0, 8.883], [1.866, 3.453, 11.922], [0.466, 3.497, 6.911], [2.461, 7.602, 8.863], [2.15, 3.326, 13.591], [6.526, 1.433, 5.82], [9.766, 8.043, 17.429], [8.234, 2.994, 7.573], [7.599, 10.152, 10.833], [9.153, 5.465, 6.843], [6.848, 7.812, 12.639], [8.036, 3.503, 13.002], [6.089, 9.77, 7.054], [9.181, 2.246, 12.94], [5.842, 1.813, 11.786], [8.081, 5.749, 9.161], [0.269, 9.592, 11.193], [2.729, 4.711, 14.234], [5.876, 3.805, 6.434], [0.704, 3.054, 14.264], [0.429, 8.194, 12.017], [8.288, 4.203, 11.407], [1.943, 4.462, 10.67], [10.291, 7.312, 8.156], [7.688, 7.738, 7.631], [4.943, 3.433, 7.744], [9.223, 2.006, 15.569], [8.811, 6.591, 7.964], [9.366, 3.856, 6.691], [3.839, 0.305, 6.389], [3.778, 8.682, 10.979], [5.399, 0.698, 6.786], [3.447, 4.917, 10.3], [1.254, 5.196, 16.335], [7.505, 7.738, 14.054], [2.995, 9.276, 13.379], [1.143, 6.758, 12.322], [1.796, 5.881, 15.016], [5.242, 8.067, 8.844], [6.002, 5.378, 11.062], [3.073, 2.058, 13.78], [3.756, 8.474, 9.415], [8.5, 3.417, 5.301], [6.584, 8.789, 8.221], [7.127, 1.216, 10.9], [2.751, 6.862, 12.396], [1.533, 9.385, 7.24], [3.312, 3.668, 7.534], [7.314, 9.8, 9.27], [6.596, 2.696, 12.93], [0.505, 9.265, 9.633], [5.182, 1.82, 7.976], [10.119, 1.803, 14.287], [2.516, 7.324, 15.377], [4.974, 4.373, 10.389], [1.046, 8.33, 8.419], [1.167, 0.359, 11.535], [8.538, 9.702, 22.92], [5.04, 0.637, 24.447], [5.565, 7.202, 20.185], [6.848, 8.168, 15.911], [1.505, 6.785, 20.563], [6.931, 5.576, 20.226], [0.849, 9.51, 20.459], [9.335, 9.072, 18.62], [9.842, 0.339, 19.758], [10.286, 5.57, 22.639], [1.534, 4.45, 22.924], [3.288, 0.314, 22.636], [3.286, 5.561, 22.629], [0.11, 8.696, 16.215], [10.288, 0.319, 22.628], [8.136, 4.578, 14.094], [10.242, 3.329, 20.3], [6.788, 7.037, 24.021], [1.536, 0.636, 24.449], [9.732, 1.087, 17.931], [4.136, 8.055, 16.859], [1.533, 3.078, 24.398], [3.288, 2.566, 18.433], [8.685, 1.904, 20.448], [5.033, 3.079, 24.402], [7.942, 1.012, 17.039], [3.286, 3.035, 22.442], [5.052, 9.016, 15.374], [6.702, 1.231, 20.645], [8.535, 5.889, 24.455], [1.588, 4.109, 20.85], [0.871, 1.652, 19.924], [4.935, 4.775, 20.815], [8.373, 9.782, 20.861], [10.286, 8.292, 22.442], [6.787, 8.291, 22.438], [6.838, 8.742, 19.697], [10.288, 7.04, 24.026], [5.037, 5.888, 24.444], [10.487, 4.067, 18.501], [10.288, 3.043, 22.441], [7.508, 10.055, 15.846], [3.288, 7.034, 24.017], [3.287, 8.287, 22.433], [10.289, 1.786, 24.022], [6.789, 0.318, 22.63], [6.788, 1.784, 24.026], [3.441, 3.461, 20.172], [3.338, 7.991, 18.748], [8.538, 0.636, 24.448], [1.537, 9.701, 22.92], [3.288, 1.784, 24.026], [10.336, 7.772, 20.324], [5.937, 8.654, 17.852], [8.537, 8.331, 24.394], [3.527, 6.726, 20.266], [5.036, 8.329, 24.391], [8.539, 3.078, 24.396], [5.037, 4.446, 22.923], [6.788, 5.566, 22.632], [8.538, 4.453, 22.926], [4.989, 2.087, 20.415], [2.738, 9.984, 16.462], [8.59, 4.541, 20.855], [1.539, 8.33, 24.392], [5.038, 9.7, 22.92], [5.493, 9.924, 20.746], [1.587, 9.318, 15.124], [1.539, 5.888, 24.45], [6.883, 4.868, 18.479], [6.782, 3.039, 22.445], [8.221, 7.18, 20.103], [1.31, 5.508, 18.346], [5.149, 0.894, 15.037], [2.915, 0.571, 12.466], [0.692, 6.25, 13.788], [7.798, 6.956, 11.559], [0.146, 7.03, 18.332], [9.819, 2.158, 10.469], [5.344, 6.624, 16.3], [1.215, 2.28, 17.078], [8.71, 4.664, 16.611], [8.466, 7.307, 16.824], [4.957, 4.224, 17.05], [6.65, 2.377, 16.562], [3.206, 5.23, 18.972], [3.216, 10.558, 19.503], [7.091, 0.411, 18.839]]}, "run_times": ["melt and quench of 2 cells with the learned potential PET-MAD, 64 runs (160 atoms): 1,938 to 5,224 s each on 4 vCPUs (AMD EPYC, Intel Xeon).", "r²SCAN relaxation, 127 runs (160 atoms): 118 to 1,087 s each on 16 vCPUs (AMD EPYC, Intel Xeon).", "HSE06 single point, 4 runs (160 atoms): 480 to 941 s each on 16 vCPUs (AMD EPYC, Intel Xeon)."]}